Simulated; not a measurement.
{"formula": "Li2Ba3NpO6", "space_group": "C2/m", "property": "magnetic ground state among collinear orders", "method": {"name": "r²SCAN", "program": "dft", "known_error": "On compounds of Ce, Yb and the actinides in our tests, it told rightly whether a magnet has a net moment or is an antiferromagnet in 29 of 41, and gave moments to 30 of 43 that have no magnetic order."}, "notes": ["The moments are spins alone, and a site's is that within a sphere whose radius is about 0.4 of its atom's shortest bond.", "A label such as O2 counts that element's sites, in the structure's order.", "The values with spin–orbit coupling rest on a further run, with no atom moved and the spins started along c. All the others leave it out. A small change in an actinide's spin doesn't show that the coupling matters little.", "A partly filled 5f shell has several states in r²SCAN, and a calculation can end in one that is up to 0.1 eV per atom above the lowest, with another gap and another ranking of the magnetic orders. An order of the 5f electrons can distort a crystal far more here than it really does: in our tests it strained a cubic one by 3.5%.", "The moments on neptunium are the spins alone, without the orbital moment, which opposes the spin and is usually as large or larger. The real moments on neptunium, and their order, may be quite different, or they may vanish.", "The fillings of the 5f orbitals in these states weren't compared, so some of the difference between them may not be a coupling of the spins.", "r²SCAN can give a metal moments that are too large, or that the real one lacks, and can choose the wrong order."], "caution": "Some of these results are doubtful; see the notes after them.", "values": {"magnetic_order": "antiferromagnetic", "kind_of_order_is_decided_in_this_method": true, "net_moment_μB_per_formula_unit": 0.0, "site_moments_μB": {"Np": [1.87, -1.87], "O2": [0.03, -0.03], "O1": [0.04, -0.04]}, "with_spin_orbit": {"sizes_of_spin_moments_μB": {"Np": 1.73}}, "without_it_on_the_same_k_points": {"sizes_of_spin_moments_μB": {"Np": 1.87}}, "list_of_orders_from_another_structure_or_filling": [{"order": "the ground state's order (spins opposed in 2/3 of the Np–Np pairs at 6.02 Å and none at 7.03 Å)", "energy_meV_per_magnetic_atom": -271}, {"order": "spins opposed in 2/3 of the Np–Np pairs at 6.02 Å and all at 7.03 Å", "energy_meV_per_magnetic_atom": -270}, {"order": "parallel spins", "energy_meV_per_magnetic_atom": 0}, {"order": "spins opposed in none of the Np–Np pairs at 6.02 Å and all at 7.03 Å", "energy_meV_per_magnetic_atom": 19.6}]}, "structure": {"cell": {"a": 10.423, "b": 6.01, "c": 7.075, "beta": 92.31}, "sites": [["Li", "4i", 0.3328, 0, 0.7709], ["Ba", "2a", 0, 0, 0], ["Ba", "4i", 0.3286, 0, 0.3554], ["Np", "2c", 0, 0, 0.5], ["O", "4i", 0.1569, 0, 0.7057], ["O", "8j", 0.0944, 0.244, 0.3324]], "relaxed_in": "r²SCAN", "starting_structure": "a calculated one from the Alexandria database"}, "ground_state": {"method": "r²SCAN", "program": "dft", "energy_above_hull_meV_per_atom": 112}, "notes_on_the_results": {"notes": ["By their coarse meshes of k-points, the list's energies can be several meV off.", "The crystal's relaxation began in space group P-3m1 with 12 atoms in the primitive cell, and didn't keep that symmetry.", "Spins are opposed in 2/3 of the Np–Np pairs at 6.01 Å and in none at 7.07 Å. The spins form alternating (100) layers, 5.2 Å apart. With its spins parallel, the net moment is 2.78 μB per formula unit, which counts the spin outside the spheres too.", "This is the lowest state found from seven collinear starts. The list's distances and energies, per Np, are from rougher runs with fewer k-points, on the structure to which parallel spins first relaxed. With the two compared states relaxed and with the full k-points, this state lies 24 meV per Np below parallel spins. The list leaves out the state without moments, which lies at +217.", "Parallel spins gain 278 meV per Np on leaving the crystal's symmetry, under which the electrons share a degenerate level's orbitals equally. That comes from filling some of those orbitals rather than others, together with the distortion, and mostly from the filling if the atoms hardly move. The comparison of the orders allows for it.", "Spin–orbit coupling, which the search of orders leaves out, splits an f shell's levels by itself, so the real crystal may gain nothing by distorting.", "The list is from before parallel spins gained 278 meV per Np, so its differences hold much of that gain, and aren't couplings of the spins.", "r²SCAN puts the filled 5f levels of neptunium too high and the empty ones too low, which can close a gap. Such salts are usually insulators, so the real crystal may well have a gap."]}}